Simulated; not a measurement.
{"formula": "Rb2U2VSe6", "space_group": "C2/m", "property": "orbital make-up of the electronic states", "method": {"name": "r²SCAN+rVV10, with Löwdin's projections of the states", "program": "our DFT code", "known_error": "In our tests on 61 crystals, our DFT code and VASP agreed within 0.05 eV on a centre and 1 point on a share nine times in ten, but another choice of orbitals often changes a share by 10 to 60% of itself, and typically moves a centre by 0.1 eV, or by 0.3 for an early metal's d and 0.7 for a metal's p."}, "notes": ["Our DFT code projects the states on free atoms' orbitals, made orthogonal by Löwdin's method, and our own script averages over energy, so counts and shares are approximate.", "A shell's centre is the mean energy of the middle 80% of its filled states, over all its element's atoms, and its marks are the means around their 10% and 90% points. Its count includes its share of the bonds, so a formally empty shell has one too.", "Energies are from the Fermi level, and states are counted down to −12 eV, or −17 for Rb 4p, U 6d, V 3d and Se 4p. A shell may have gaps between its marks, so its centre is a mean and needn't be a level. Weight in a distant band can pull a mark far out, and the centre too.", "In reality the 5f states of U are much changed by spin–orbit coupling and by correlation, which are left out, so their figures are only a rough guide.", "Densities of states are of both spins, and are converged to about 5%, except beside narrow peaks and in dips. Those at the Fermi level are averaged over about 0.1 eV, so beside a steep edge they take in its tail.", "The empty d shell of Rb isn't projected on, though those of Ca, Sr and Ba are. So the other atoms' figures take in part of that weight, and can read up to about a fifth higher than they would beside one of those three.", "The rest of the states lies in shells that aren't named, such as most elements' outer s, or in no orbital, as between the atoms. Most metals' empty p shells aren't projected on, so their neighbours' counts and shares take in part of that weight.", "The d shell of U is wide enough to take in part of the neighbours' states, so its weight in the filled states and at the Fermi level can be too high.", "These states are calculated without spin–orbit coupling, which would split Rb 4p and Se 4p.", "The remaining notes are on the crystal's structure and ground state.", "A partly filled 5f shell has several states in r²SCAN, and a calculation can end in one that is up to 0.1 eV per atom above the lowest, with another gap and another ranking of the magnetic orders.", "The ground state's moments on uranium are the spins alone, without the orbital moments that spin–orbit coupling brings. The real moments on uranium, and their order, may be quite different, or they may vanish.", "r²SCAN puts the filled 5f levels of uranium too high and the empty ones too low, which can close a gap, and then makes its magnetic order unreliable.", "r²SCAN+rVV10 can give a metal moments that are too large, or that the real one lacks, and can choose the wrong order."], "caution": "The crystal's structure or ground state is in some doubt; see the notes after the results.", "structure": {"cell": {"a": 7.016, "b": 12.023, "c": 8.438, "beta": 106.46}, "sites": [["Rb", "4g", 0, 0.1696, 0], ["U", "4h", 0, 0.3334, 0.5], ["V", "2c", 0, 0, 0.5], ["Se", "4i", 0.2525, 0, 0.311], ["Se", "8j", 0.2254, 0.1587, 0.6917]], "relaxed_in": "r²SCAN+rVV10", "starting_structure": "a calculated one from the Alexandria database"}, "values": {"filled_shells": {"Rb 4p": {"electrons_per_atom": 6.0, "centre_eV": -11.89, "lower_mark_eV": -12.4, "upper_mark_eV": -11.7}, "U 6d": {"electrons_per_atom": 2.4, "centre_eV": null, "lower_mark_eV": null, "upper_mark_eV": -2.1}, "U 5f": {"electrons_per_atom": 2.9, "centre_eV": -1.02, "lower_mark_eV": -2.6, "upper_mark_eV": -0.2}, "V 3d": {"electrons_per_atom": 3.7, "centre_eV": -1.46, "lower_mark_eV": -3.5, "upper_mark_eV": -0.6}, "Se 4p": {"electrons_per_atom": 4.6, "centre_eV": -2.98, "lower_mark_eV": -4.2, "upper_mark_eV": -2.0}}, "states_at_the_fermi_level_per_eV_per_atom": 0.19, "mean_states_per_eV_per_atom_in_ranges_from_the_fermi_level": {"−1.5 to 0 eV": 0.42, "−0.3 to 0 eV": 0.31, "0 to 0.3 eV": 0.22, "0 to 1.5 eV": 0.71}, "shares_at_the_fermi_level_percent": {"U 5f": 72, "Se 4p": 12, "V 3d": 7, "U 6d": 7, "the rest": 2}, "states_at_the_fermi_level_per_eV_per_atom_of_its_element": {"U 6d": 0.07, "U 5f": 0.75, "V 3d": 0.14, "Se 4p": 0.042}}, "ground_state": {"method": "r²SCAN+rVV10", "program": "our DFT code", "energy_above_hull_meV_per_atom": 20, "magnetic_order": "ferromagnetic", "kind_of_order_is_decided_in_this_method": false}, "repeats": [{"of": "the analysis of the shells", "report": ["Where the record gives no value, any figure that this repeat has for it isn't a value either.", "Our own script projected VASP's r²SCAN+rVV10 states of our DFT code's structure on free atoms' orbitals, made orthogonal by Löwdin's method, so counts and shares are approximate.", "Filled states per atom, of the shells that this analysis covers, with their centre, and in brackets their mean energies around the 10% and the 90% mark: Rb 4p, 6.0 electrons at −11.91 eV (−12.38 to −11.74); U 6d, 2.4 electrons at −4.63 eV (−13.14 to −2.05); U 5f, 2.9 electrons at −1.02 eV (−2.63 to −0.24); V 3d, 3.7 electrons at −1.47 eV (−3.50 to −0.57); Se 4p, 4.6 electrons at −2.99 eV (−4.26 to −1.99).", "Energies are from the Fermi level, and states are counted down to −12 eV, or −17 for Rb 4p, U 6d, V 3d and Se 4p. A shell may have gaps between its marks, and a little weight in a distant band can pull either one far out. The d shell of U is wide enough to take in part of its neighbours' states, so its count can be too high.", "In reality the 5f states of U are much changed by spin–orbit coupling and by correlation, which are left out, so their figures are only a rough guide."]}, {"of": "the analysis of the Fermi level", "report": ["Where the record gives no value, any figure that this repeat has for it isn't a value either.", "Our own script projected VASP's r²SCAN+rVV10 states of our DFT code's structure on free atoms' orbitals, made orthogonal by Löwdin's method, so counts and shares are approximate.", "States at the Fermi level, per eV and per atom of each element: U 6d 0.071, U 5f 0.748, V 3d 0.131 and Se 4p 0.041. So the states there are 7% U 6d, 73% U 5f, 6% V 3d, 12% Se 4p and 2% in other orbitals. The d shell of U is wide enough to take in part of its neighbours' states, so its share can be too high.", "All the states, of both spins, per eV and atom: 0.187 at the Fermi level. Below it they average 0.278 over 0.3 eV and 0.424 over 1.5 eV, and above it 0.214 and 0.661.", "Within 1.5 eV of the Fermi level, and averaged over about 0.1 eV, that density is highest (1.85) at the upper end of that range. Unaveraged, it is under 0.002, as in a gap or a very light band, from about −1.55 to −1.00 eV.", "The empty d shell of Rb isn't projected on, though those of Ca, Sr and Ba are. So the other atoms' figures take in part of that weight, and can read up to about a fifth higher than they would beside one of those three.", "In reality the 5f states of U are much changed by spin–orbit coupling and by correlation, which are left out, so their figures are only a rough guide."]}], "notes_on_the_results": {"notes": ["Part of U 6d lies far down, among the s bands, which pull its lower mark down to −13.1 eV, and can pull its centre too, which comes out at −4.65 eV, so neither is given as a value.", "Within 1.5 eV of the Fermi level the density of states, per eV and atom and averaged over about 0.1 eV, is highest (2.28) at the upper end of that range. Unaveraged, it is under 0.002, as in a gap or a very light band, from about −1.52 to −0.98 eV.", "The remaining notes are on the crystal's structure and ground state.", "The magnetic order is undecided, since the lowest states are too close to rank with confidence.", "The ground state's bands, in r²SCAN+rVV10, touch or overlap only slightly, and that functional can close a real gap."]}, "run_times": {"this_property": ["Our DFT code, r²SCAN+rVV10 single point with density of states (11 atoms, 180 k-points, 968-point k-mesh for the density of states, spin-polarised): 4.7 min on 16 vCPUs (Intel Xeon)."]}}